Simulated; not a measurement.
{"material": "amorphous SiO₂/largely crystalline HfO₂ with an oxide layer of 75% Be and 25% Sr", "family": "dipole layers between amorphous silica and largely crystalline hafnia", "design": {"dopant": "Be", "codopant": "Sr", "share": 25}, "added_cations_1e14_per_cm2": {"Be": 5.44, "Sr": 1.81}, "method": "Learned potentials made this structure. NEP89 quenched the two films, and PET-MAD relaxed them, and then, with every mass set to 25 u, melted the middle of the stack at 5000 K, held it at 3200 K for 4.5 ps, cooled it to 1400 K in 9 ps and then to 100 K, and relaxed it. r²SCAN at 500 eV (PAW, Γ point, dipole correction) then relaxed it for up to 12 steps, towards 0.12 eV/Å. Atoms tagged 0 stayed where the potentials put them, and those tagged 2 moved as one body. The undoped stacks' and crystalline oxides' values were calculated beforehand in the DFT code, with the same PAW files. A threshold shift is the vacuum step of a blank, which is the same stack with a layer of HfO₂, less this stack's.", "check_against_measurements": "This method missed its check: for six elements, differences between mean shifts were 0.32 V off, where 0.25 was allowed and predicting no change gives 0.44. That supports a large change's direction, and not its size. The other quantities are unchecked. No measured shift was compared for Be. Measured with Sr alone, in other stacks: the most negative of five caps of unknown dose (Kirsch et al., Applied Physics Letters, 2008), whose shifts were 0.25 to 0.6 V in size (Sivasubramani et al., VLSI Symposium 2007).", "limits": "There is no silicon channel, gate metal or fixed charge, and the layer was put at the interface by hand. The potentials have no explicit long-range electrostatics. PET-MAD's energies favour large dipoles more than r²SCAN's do, so it probably exaggerates differences between layers. The slab's free faces can set its gap. The melt's height is fixed by an assumed volume for each oxide, which the added thickness mostly repeats.", "note": "This is one small glass. Its step scatters from glass to glass by 0.6 to 1.2 V, depending on the layer, so only the mean of many is a prediction. A state's shares are as the DFT code divides it among the atoms, and another division would give other shares.", "zero_of_the_shifts": "The blank only adds HfO₂ to HfO₂, which should shift nothing, yet its vacuum step lies 0.26 ± 0.05 V from that of the stack with no layer, for an unknown cause. So the zero of these shifts is unsure by about that much, and those from the blank were mostly more negative than the measured ones.", "threshold_shift_of_all_cells_V": {"mean": -0.321, "standard_error": 0.072, "cells": 128, "mean_from_the_stack_with_no_layer": -0.056}, "r2SCAN": {"vacuum_step_hafnia_less_silica_eV": -1.484, "slab_gap_eV": 4.083, "highest_filled_state_shares": {"O": 0.96, "Si": 0.02, "Hf": 0.0, "Be": 0.0, "Sr": 0.01}, "lowest_empty_state_shares": {"O": 0.4, "Si": 0.0, "Hf": 0.6, "Be": 0.0, "Sr": 0.0}, "threshold_shift_V": -0.065, "largest_force_left_eV_per_angstrom": 0.239, "dopants": {"Be": {"effective_coordination_number": 2.77, "oxygen_bond_angstrom": 1.554, "share_of_its_oxygens_on_Si": 0.81, "share_of_its_oxygens_on_Hf": 0.38}, "Sr": {"effective_coordination_number": 6.09, "oxygen_bond_angstrom": 2.587, "share_of_its_oxygens_on_Si": 0.73, "share_of_its_oxygens_on_Hf": 0.36}}, "Si_O_Si_bridges": 37, "oxygens_on_one_Si": 22, "O_O_bonds": 0}, "structure_from_the_learned_potentials": {"cell_angstrom": [10.5, 10.5, 28.0], "elements": "O O Si O O O O O O O Si O O O Si Si O O Si Si O O Si Si O O Si O Si Si O Si Si Si Si Si O Si Si O Si O Si O O O O O Si O O O O O O Si O O O O O O O Si O O Si O O O O O Hf O O Hf O O O O O Hf Hf Hf O Hf O O O O Hf O O O Hf O O Hf Hf O O O O O O O Hf O O O Hf Hf Hf O O O O O O O O Hf O O O Hf Hf Hf O Hf O Hf O O Hf O O O O Hf Hf Hf O O O O Be O Be Be O O Be O Sr Be O Sr Be O", "tags": "0101110100101101000010010111110001110000000001010000111101111101111110002112122122111122222122111122112112122111211221212211211212222112112212211111111111111111", "positions_angstrom": [[8.918, 8.432, 8.351], [3.116, 0.546, 11.945], [9.775, 1.052, 7.117], [7.95, 10.366, 10.138], [0.641, 8.754, 11.886], [5.553, 0.548, 11.02], [4.837, 8.443, 7.949], [8.437, 8.879, 15.068], [6.283, 1.078, 8.565], [0.777, 1.049, 6.53], [6.08, 6.487, 11.186], [5.702, 6.305, 5.52], [0.984, 9.634, 9.572], [4.986, 6.735, 9.982], [7.134, 6.383, 6.393], [2.716, 0.713, 13.508], [3.78, 4.45, 5.266], [2.109, 9.531, 5.405], [1.842, 8.138, 6.246], [5.511, 2.351, 7.919], [0.766, 4.381, 11.571], [2.535, 3.349, 7.219], [4.111, 5.93, 5.916], [7.888, 3.931, 10.386], [6.579, 3.515, 7.696], [3.674, 10.289, 14.363], [0.772, 0.715, 9.722], [2.918, 5.666, 11.982], [8.19, 10.201, 14.125], [0.251, 10.265, 12.348], [4.159, 5.885, 7.54], [8.142, 3.76, 7.418], [2.794, 3.078, 8.788], [10.379, 3.617, 19.027], [1.837, 5.355, 10.834], [10.06, 4.392, 12.686], [8.94, 2.442, 6.818], [2.239, 0.499, 6.103], [9.228, 8.556, 6.76], [8.087, 7.658, 5.991], [5.133, 6.892, 8.383], [8.111, 5.044, 6.393], [3.501, 2.99, 5.955], [4.367, 2.756, 8.988], [4.866, 2.257, 6.445], [0.282, 0.953, 11.252], [2.849, 6.98, 5.597], [4.86, 2.13, 15.734], [3.508, 9.333, 8.278], [3.264, 0.193, 7.384], [6.653, 6.576, 7.935], [2.259, 8.384, 7.815], [7.037, 5.323, 10.503], [1.199, 6.78, 10.293], [2.751, 2.224, 14.062], [4.265, 10.106, 11.267], [0.204, 7.961, 6.303], [2.42, 4.422, 9.616], [7.164, 2.507, 10.494], [5.527, 5.968, 12.589], [4.74, 8.854, 12.137], [2.629, 2.956, 16.666], [8.663, 4.085, 8.929], [6.795, 0.969, 10.106], [3.606, 9.66, 9.843], [8.835, 4.06, 11.647], [3.558, 2.943, 15.27], [1.87, 1.819, 9.295], [9.072, 2.676, 18.78], [9.102, 10.183, 6.508], [2.8, 1.732, 5.172], [9.939, 0.973, 8.737], [10.398, 7.929, 22.401], [10.161, 10.032, 17.078], [1.532, 7.743, 19.111], [6.897, 2.681, 22.403], [1.87, 5.133, 19.298], [1.65, 3.974, 22.775], [3.397, 1.206, 21.014], [3.424, 5.419, 17.312], [10.396, 9.18, 20.817], [3.397, 2.68, 22.401], [6.903, 3.643, 18.701], [10.42, 9.026, 18.709], [9.287, 10.043, 12.948], [8.714, 6.244, 17.712], [8.648, 1.535, 22.828], [3.397, 6.457, 21.016], [6.898, 6.456, 21.015], [8.646, 9.224, 22.775], [8.648, 5.344, 21.303], [7.122, 2.086, 17.414], [10.398, 6.458, 21.012], [1.646, 1.533, 22.826], [3.351, 3.842, 18.637], [5.198, 4.997, 19.096], [3.924, 10.1, 16.998], [8.917, 1.066, 17.26], [3.398, 7.93, 22.403], [5.147, 1.534, 22.827], [1.666, 10.273, 19.149], [8.612, 1.052, 15.015], [10.397, 1.207, 21.015], [8.709, 7.792, 18.994], [4.93, 2.538, 18.598], [5.148, 6.784, 22.827], [3.696, 8.656, 15.42], [6.896, 9.179, 20.819], [10.396, 3.931, 20.821], [7.167, 7.539, 17.049], [6.895, 8.934, 18.76], [5.369, 1.034, 17.296], [6.899, 7.929, 22.402], [2.649, 7.977, 16.984], [6.993, 5.013, 17.165], [5.143, 3.974, 22.776], [8.644, 3.976, 22.777], [10.382, 4.854, 17.889], [6.898, 1.207, 21.016], [5.249, 10.314, 19.163], [8.65, 6.783, 22.828], [5.147, 0.093, 21.302], [10.361, 7.193, 16.925], [1.238, 2.763, 18.656], [3.397, 3.93, 20.818], [1.566, 6.36, 17.728], [5.326, 6.265, 17.276], [1.646, 0.094, 21.3], [5.092, 7.794, 18.55], [5.147, 5.344, 21.303], [5.146, 9.224, 22.776], [8.646, 0.095, 21.302], [6.897, 3.929, 20.82], [7.019, 7.781, 11.522], [3.272, 9.112, 18.674], [1.645, 9.224, 22.774], [6.948, 10.041, 16.986], [8.597, 10.379, 19.123], [3.397, 9.178, 20.818], [10.397, 2.68, 22.403], [3.867, 6.027, 13.619], [1.646, 5.344, 21.303], [1.646, 6.784, 22.828], [8.376, 5.093, 19.293], [2.574, 7.486, 14.275], [1.163, 0.184, 13.638], [8.795, 9.754, 9.105], [4.987, 7.12, 15.426], [1.199, 2.516, 17.074], [9.795, 2.236, 14.862], [9.872, 5.936, 13.132], [3.853, 4.44, 14.766], [7.452, 8.776, 16.165], [10.391, 2.209, 16.344], [9.216, 6.889, 10.869], [6.282, 8.922, 12.405], [10.094, 3.29, 13.843], [0.097, 7.801, 14.359], [1.217, 8.364, 10.479], [6.764, 9.958, 13.458]]}, "structure_after_r2SCAN": {"cell_angstrom": [10.5, 10.5, 28.0], "elements": "O O Si O O O O O O O Si O O O Si Si O O Si Si O O Si Si O O Si O Si Si O Si Si Si Si Si O Si Si O Si O Si O O O O O Si O O O O O O Si O O O O O O O Si O O Si O O O O O Hf O O Hf O O O O O Hf Hf Hf O Hf O O O O Hf O O O Hf O O Hf Hf O O O O O O O Hf O O O Hf Hf Hf O O O O O O O O Hf O O O Hf Hf Hf O Hf O Hf O O Hf O O O O Hf Hf Hf O O O O Be O Be Be O O Be O Sr Be O Sr Be O", "tags": "0101110100101101000010010111110001110000000001010000111101111101111110002112122122111122222122111122112112122111211221212211211212222112112212211111111111111111", "positions_angstrom": [[8.918, 8.432, 8.351], [2.94, 0.259, 12.021], [9.775, 1.052, 7.117], [7.827, 10.359, 10.134], [0.285, 8.822, 11.866], [5.471, 0.605, 11.104], [4.837, 8.443, 7.949], [8.814, 8.637, 14.706], [6.283, 1.078, 8.565], [0.777, 1.049, 6.53], [6.148, 6.476, 11.142], [5.702, 6.305, 5.52], [1.121, 9.672, 9.642], [5.018, 6.738, 9.988], [7.134, 6.383, 6.393], [2.356, 0.365, 13.529], [3.78, 4.45, 5.266], [2.109, 9.531, 5.405], [1.842, 8.138, 6.246], [5.511, 2.351, 7.919], [0.766, 4.377, 11.553], [2.535, 3.349, 7.219], [4.111, 5.93, 5.916], [7.933, 3.937, 10.401], [6.579, 3.515, 7.696], [2.744, 9.595, 14.418], [0.77, 0.73, 9.69], [3.098, 5.314, 11.942], [8.207, 10.034, 14.088], [-0.146, 10.367, 12.211], [4.159, 5.885, 7.54], [8.142, 3.76, 7.418], [2.794, 3.078, 8.788], [10.803, 3.214, 18.806], [1.909, 5.305, 10.867], [10.142, 4.272, 12.749], [8.94, 2.442, 6.818], [2.239, 0.499, 6.103], [9.228, 8.556, 6.76], [8.087, 7.658, 5.991], [5.133, 6.892, 8.383], [8.111, 5.044, 6.393], [3.501, 2.99, 5.955], [4.367, 2.756, 8.988], [4.866, 2.257, 6.445], [0.151, 1.031, 11.154], [2.849, 6.98, 5.597], [5.187, 1.46, 15.439], [3.508, 9.333, 8.278], [3.264, 0.193, 7.384], [6.653, 6.576, 7.935], [2.259, 8.384, 7.815], [7.141, 5.369, 10.456], [1.329, 6.824, 10.53], [2.811, 1.769, 14.14], [4.238, 10.058, 11.32], [0.204, 7.961, 6.303], [2.375, 4.444, 9.553], [7.157, 2.526, 10.532], [5.672, 5.853, 12.522], [4.738, 8.871, 12.289], [3.098, 2.478, 16.585], [8.663, 4.085, 8.929], [6.715, 1.002, 10.14], [3.71, 9.63, 9.849], [8.853, 4.105, 11.699], [3.916, 2.383, 15.144], [1.898, 1.82, 9.317], [9.492, 2.274, 18.577], [9.102, 10.183, 6.508], [2.8, 1.732, 5.172], [9.939, 0.973, 8.737], [10.854, 7.495, 22.159], [10.578, 9.586, 16.822], [2.029, 7.315, 18.881], [7.354, 2.247, 22.162], [2.322, 4.712, 19.053], [2.107, 3.54, 22.534], [3.854, 0.772, 20.772], [3.884, 4.987, 17.064], [10.852, 8.746, 20.576], [3.854, 2.246, 22.16], [7.337, 3.246, 18.467], [10.887, 8.566, 18.446], [8.806, 10.353, 12.618], [9.169, 5.814, 17.444], [9.104, 1.101, 22.586], [3.854, 6.023, 20.774], [7.355, 6.022, 20.774], [9.102, 8.79, 22.534], [9.104, 4.91, 21.061], [7.552, 1.683, 17.216], [10.855, 6.024, 20.77], [2.103, 1.099, 22.584], [3.812, 3.429, 18.421], [5.642, 4.58, 18.867], [4.502, 9.588, 16.682], [9.351, 0.657, 17.097], [3.854, 7.496, 22.161], [5.603, 1.1, 22.585], [2.144, 9.842, 18.874], [8.822, 0.781, 14.994], [10.853, 0.773, 20.773], [9.144, 7.346, 18.758], [5.37, 2.116, 18.352], [5.604, 6.35, 22.586], [4.068, 8.282, 15.133], [7.353, 8.745, 20.577], [10.853, 3.497, 20.579], [7.647, 7.13, 16.743], [7.375, 8.485, 18.518], [5.85, 0.595, 17.092], [7.355, 7.495, 22.161], [3.173, 7.564, 16.773], [7.423, 4.602, 16.936], [5.6, 3.54, 22.534], [9.1, 3.542, 22.536], [10.842, 4.446, 17.656], [7.354, 0.773, 20.774], [5.687, 9.894, 18.915], [9.106, 6.349, 22.586], [5.604, -0.341, 21.061], [10.835, 6.856, 16.787], [1.634, 2.322, 18.483], [3.854, 3.496, 20.576], [2.045, 5.941, 17.488], [5.775, 5.869, 17.012], [2.102, -0.34, 21.058], [5.596, 7.359, 18.339], [5.604, 4.91, 21.062], [5.603, 8.79, 22.534], [9.102, -0.339, 21.061], [7.353, 3.495, 20.578], [7.022, 7.794, 11.574], [3.761, 8.697, 18.423], [2.102, 8.79, 22.532], [7.461, 9.632, 16.789], [9.071, 9.946, 18.906], [3.854, 8.744, 20.577], [10.854, 2.246, 22.162], [4.102, 5.492, 13.586], [2.103, 4.91, 21.062], [2.102, 6.35, 22.586], [8.84, 4.68, 19.042], [2.871, 6.88, 14.283], [0.702, 0.327, 13.543], [8.581, 9.658, 9.115], [5.34, 6.667, 15.2], [1.633, 2.054, 16.925], [10.156, 1.84, 14.698], [10.047, 5.767, 13.376], [4.315, 3.819, 14.582], [7.907, 8.382, 15.888], [10.845, 1.772, 16.149], [9.297, 6.794, 11.268], [6.267, 8.802, 12.557], [10.213, 3.036, 13.756], [0.61, 7.812, 14.417], [1.151, 8.411, 10.562], [6.652, 9.625, 13.853]]}, "run_times": ["melt and quench of 2 cells with the learned potential PET-MAD, 64 runs (160 atoms): 2,404 to 5,234 s each on 4 vCPUs (AMD EPYC, Intel Xeon).", "r²SCAN relaxation, 128 runs (160 atoms): 104 to 851 s each on 16 vCPUs (AMD EPYC, Intel Xeon).", "HSE06 single point, 4 runs (160 atoms): 372 to 573 s each on 16 vCPUs (AMD EPYC, Intel Xeon)."]}